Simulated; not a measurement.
{"material": "amorphous SiO₂/largely crystalline HfO₂ with an oxide layer of U", "family": "dipole layers between amorphous silica and largely crystalline hafnia", "design": {"dopant": "U", "codopant": null, "share": 50}, "added_cations_1e14_per_cm2": {"U": 7.26}, "method": "Learned potentials made this structure. NEP89 quenched the two films, and PET-MAD relaxed them, and then, with every mass set to 25 u, melted the middle of the stack at 5000 K, held it at 3200 K for 4.5 ps, cooled it to 1400 K in 9 ps and then to 100 K, and relaxed it. r²SCAN at 500 eV (PAW, Γ point, dipole correction) then relaxed it for up to 12 steps, towards 0.12 eV/Å. Atoms tagged 0 stayed where the potentials put them, and those tagged 2 moved as one body. The undoped stacks' and crystalline oxides' values were calculated beforehand in the DFT code, with the same PAW files. A threshold shift is the vacuum step of a blank, which is the same stack with a layer of HfO₂, less this stack's.", "check_against_measurements": "This method missed its check: for six elements, differences between mean shifts were 0.32 V off, where 0.25 was allowed and predicting no change gives 0.44. That supports a large change's direction, and not its size. The other quantities are unchecked. No measured shift was compared for U.", "limits": "There is no silicon channel, gate metal or fixed charge, and the layer was put at the interface by hand. The potentials have no explicit long-range electrostatics. PET-MAD's energies favour large dipoles more than r²SCAN's do, so it probably exaggerates differences between layers. The slab's free faces can set its gap. The melt's height is fixed by an assumed volume for each oxide, which the added thickness mostly repeats.", "note": "This is one small glass. Its step scatters from glass to glass by 0.6 to 1.2 V, depending on the layer, so only the mean of many is a prediction. A state's shares are as the DFT code divides it among the atoms, and another division would give other shares.", "zero_of_the_shifts": "The blank only adds HfO₂ to HfO₂, which should shift nothing, yet its vacuum step lies 0.26 ± 0.05 V from that of the stack with no layer, for an unknown cause. So the zero of these shifts is unsure by about that much, and those from the blank were mostly more negative than the measured ones.", "threshold_shift_of_all_cells_V": {"mean": -0.264, "standard_error": 0.067, "cells": 119, "mean_from_the_stack_with_no_layer": -0.005}, "r2SCAN": {"vacuum_step_hafnia_less_silica_eV": -0.032, "slab_gap_eV": 0.444, "highest_filled_state_shares": {"Si": 0.0, "O": 0.95, "Hf": 0.05, "U": 0.0}, "lowest_empty_state_shares": {"Si": 0.0, "O": 0.08, "Hf": 0.0, "U": 0.92}, "threshold_shift_V": -1.82, "largest_force_left_eV_per_angstrom": 0.099, "dopants": {"U": {"effective_coordination_number": 4.15, "oxygen_bond_angstrom": 1.977, "share_of_its_oxygens_on_Si": 0.33, "share_of_its_oxygens_on_Hf": 0.33}}, "Si_O_Si_bridges": 40, "oxygens_on_one_Si": 16, "O_O_bonds": 0}, "structure_from_the_learned_potentials": {"cell_angstrom": [10.5, 10.5, 31.0], "elements": "Si Si Si O O O O O Si O O O O O O O O O Si O Si O O O Si O O O O O Si O Si O O Si Si O Si Si Si O O O Si O O O Si O O Si O Si Si O O O O O O O O Si O O O Si Si O Si Si Hf O O Hf Hf O Hf O O O O O O Hf O Hf O Hf Hf O O Hf Hf O O O O Hf O O Hf O O O O Hf Hf Hf O Hf O O O O O Hf O O O O O Hf O Hf Hf O Hf O O O Hf O Hf O O O O O Hf O O O U O O O O O O O O U O U O U O O O U O O O O U O O O U O O O U O", "tags": "10100011001001011011010010101011010110001111011001101101000110010101100012212221222112122222121212221112112111221111212111212122111122222121112111111111111111111111111111111111", "positions_angstrom": [[4.968, 9.671, 10.597], [5.356, 6.507, 6.042], [5.364, 1.958, 9.332], [4.18, 5.397, 5.881], [1.628, 4.806, 5.809], [1.114, 8.47, 7.976], [2.29, 10.228, 12.59], [0.579, 3.56, 16.987], [8.049, 5.33, 6.254], [6.78, 2.412, 8.707], [6.999, 0.879, 18.841], [6.089, 2.103, 6.19], [2.906, 4.525, 8.105], [10.272, 0.5, 12.926], [0.042, 10.028, 6.177], [6.12, 8.342, 15.152], [5.993, 5.942, 16.668], [6.75, 5.894, 5.448], [3.04, 3.738, 9.523], [5.087, 9.468, 12.193], [1.043, 8.726, 6.384], [5.621, 8.354, 9.832], [2.514, 9.02, 5.824], [9.442, 9.755, 8.51], [0.738, 1.793, 9.571], [4.476, 9.098, 7.728], [3.268, 1.625, 17.75], [7.927, 3.803, 6.762], [3.428, 9.537, 10.044], [8.487, 1.21, 6.959], [9.307, 3.886, 10.933], [2.218, 2.37, 9.423], [0.017, 8.71, 9.134], [10.467, 4.426, 11.959], [3.513, 2.834, 6.168], [1.14, 0.755, 12.136], [1.487, 4.874, 17.237], [0.571, 7.324, 5.723], [4.574, 1.642, 6.541], [4.758, 7.742, 8.562], [0.626, 2.125, 16.227], [0.785, 0.511, 10.547], [5.549, 0.741, 10.43], [1.624, 2.328, 12.209], [0.358, 5.767, 6.162], [10.074, 2.767, 10.06], [1.105, 8.41, 10.341], [5.62, 6.753, 7.624], [9.351, 6.058, 8.688], [2.373, 4.514, 10.78], [8.914, 5.017, 9.84], [4.083, 9.208, 6.147], [0.556, 9.589, 15.136], [1.515, 3.943, 12.065], [9.804, 0.37, 7.381], [9.54, 7.461, 9.423], [4.896, 7.964, 5.423], [0.142, 5.61, 7.783], [4.504, 1.344, 8.146], [1.838, 7.267, 14.021], [2.034, 5.508, 15.795], [0.369, 1.413, 8.086], [4.37, 0.25, 5.723], [6.765, 10.331, 17.689], [9.456, 5.36, 5.427], [3.191, 7.516, 11.557], [3.315, 7.041, 8.728], [2.664, 8.066, 10.08], [2.566, 5.824, 14.299], [8.207, 6.273, 7.574], [3.06, 4.377, 6.482], [7.349, 2.369, 7.17], [10.088, 2.601, 20.49], [9.96, 5.226, 25.521], [6.463, 8.033, 25.576], [8.43, 10.33, 21.299], [1.214, 9.184, 25.145], [9.962, 10.476, 25.522], [8.211, 3.934, 25.15], [7.503, 0.801, 13.295], [1.212, 7.714, 23.755], [1.21, 5.19, 23.563], [2.961, 5.226, 25.517], [1.01, 1.771, 19.318], [9.831, 1.244, 21.977], [2.962, 1.35, 24.047], [9.723, 3.927, 22.025], [8.214, 9.183, 25.15], [6.459, 2.784, 25.577], [6.461, 1.347, 24.052], [1.211, 3.934, 25.145], [8.209, 2.463, 23.764], [2.792, 4.629, 18.127], [2.963, 6.6, 24.047], [6.231, 2.463, 19.848], [4.72, 10.44, 23.564], [6.586, 1.108, 21.779], [2.963, 8.036, 25.572], [4.717, 5.19, 23.565], [4.712, 3.934, 25.147], [4.698, 0.957, 19.855], [0.182, 0.821, 17.063], [9.917, 7.134, 19.323], [8.212, 7.713, 23.761], [8.014, 6.771, 19.988], [6.726, 9.172, 21.048], [8.211, 5.187, 23.567], [6.053, 7.581, 19.912], [4.781, 4.999, 18.031], [2.86, 1.92, 20.129], [4.714, 7.714, 23.759], [9.96, 1.348, 24.05], [3.034, 5.962, 21.846], [8.19, 3.342, 19.942], [8.45, 6.954, 17.473], [1.592, 3.457, 20.97], [8.211, 10.438, 23.567], [2.816, 8.135, 19.31], [6.461, 5.224, 25.524], [4.27, 3.417, 20.366], [9.664, 8.998, 20.345], [5.69, 3.245, 18.088], [1.21, 10.439, 23.563], [0.214, 10.407, 18.892], [9.965, 8.036, 25.573], [4.938, 10.347, 21.46], [4.716, 9.184, 25.148], [1.21, 2.463, 23.756], [1.088, 5.333, 21.42], [6.534, 3.833, 21.715], [4.445, 3.961, 15.756], [9.873, 6.474, 21.954], [6.463, 6.598, 24.051], [4.712, 2.465, 23.758], [9.961, 6.599, 24.049], [6.462, 10.474, 25.526], [2.963, 10.477, 25.516], [6.998, 3.21, 14.628], [2.96, 2.786, 25.571], [6.289, 6.476, 21.906], [4.812, 4.979, 21.516], [3.165, 1.044, 21.886], [9.962, 2.786, 25.574], [2.099, 9.977, 19.503], [4.009, 1.529, 16.06], [4.58, 3.266, 9.898], [1.363, 7.053, 20.104], [8.017, 10.037, 16.639], [5.426, 3.811, 12.734], [8.023, 3.264, 11.686], [2.192, 4.594, 13.367], [5.806, 5.44, 19.736], [9.828, 7.172, 15.362], [9.279, 0.16, 14.749], [4.382, 7.039, 18.654], [5.811, 4.924, 14.791], [4.116, 6.31, 14.161], [8.216, 5.055, 21.298], [9.186, 0.891, 19.716], [2.037, 2.008, 15.43], [6.503, 8.777, 18.204], [3.471, 8.624, 13.295], [8.555, 9.025, 14.322], [10.092, 5.11, 19.874], [4.765, 1.574, 14.302], [9.905, 2.057, 15.088], [7.442, 7.719, 16.16], [2.432, 8.253, 17.169], [5.555, 0.359, 16.725], [4.283, 8.567, 20.672], [6.482, 2.269, 12.846], [0.58, 6.138, 17.673], [10.432, 8.616, 17.919], [7.235, 6.036, 14.343], [0.873, 7.814, 16.139], [3.572, 9.528, 14.884]]}, "structure_after_r2SCAN": {"cell_angstrom": [10.5, 10.5, 31.0], "elements": "Si Si Si O O O O O Si O O O O O O O O O Si O Si O O O Si O O O O O Si O Si O O Si Si O Si Si Si O O O Si O O O Si O O Si O Si Si O O O O O O O O Si O O O Si Si O Si Si Hf O O Hf Hf O Hf O O O O O O Hf O Hf O Hf Hf O O Hf Hf O O O O Hf O O Hf O O O O Hf Hf Hf O Hf O O O O O Hf O O O O O Hf O Hf Hf O Hf O O O Hf O Hf O O O O O Hf O O O U O O O O O O O O U O U O U O O O U O O O O U O O O U O O O U O", "tags": "10100011001001011011010010101011010110001111011001101101000110010101100012212221222112122222121212221112112111221111212111212122111122222121112111111111111111111111111111111111", "positions_angstrom": [[4.972, 9.67, 10.597], [5.356, 6.507, 6.042], [5.362, 1.956, 9.33], [4.18, 5.397, 5.881], [1.628, 4.806, 5.809], [1.114, 8.47, 7.976], [2.318, 10.258, 12.625], [0.685, 3.687, 17.063], [8.049, 5.33, 6.254], [6.78, 2.412, 8.707], [7.158, 1.175, 18.737], [6.089, 2.103, 6.19], [2.906, 4.525, 8.105], [10.326, 0.615, 12.988], [0.042, 10.028, 6.177], [6.165, 8.454, 15.304], [5.853, 6.073, 16.775], [6.75, 5.894, 5.448], [3.04, 3.759, 9.538], [5.077, 9.455, 12.197], [1.043, 8.726, 6.384], [5.624, 8.358, 9.828], [2.514, 9.02, 5.824], [9.442, 9.755, 8.51], [0.716, 1.802, 9.582], [4.476, 9.098, 7.728], [3.436, 1.809, 17.704], [7.927, 3.803, 6.762], [3.43, 9.536, 10.054], [8.487, 1.21, 6.959], [9.303, 3.891, 10.932], [2.18, 2.419, 9.438], [0.017, 8.71, 9.134], [10.481, 4.424, 11.93], [3.513, 2.834, 6.168], [1.186, 0.821, 12.175], [1.556, 5.021, 17.347], [0.571, 7.324, 5.723], [4.574, 1.642, 6.541], [4.758, 7.742, 8.562], [0.65, 2.233, 16.338], [0.823, 0.552, 10.592], [5.543, 0.734, 10.418], [1.701, 2.385, 12.249], [0.358, 5.767, 6.162], [10.01, 2.723, 10.073], [1.104, 8.439, 10.339], [5.62, 6.753, 7.624], [9.351, 6.058, 8.688], [2.412, 4.552, 10.81], [8.917, 5.011, 9.828], [4.083, 9.208, 6.147], [0.538, 9.766, 15.281], [1.538, 3.997, 12.096], [9.804, 0.37, 7.381], [9.547, 7.459, 9.424], [4.896, 7.964, 5.423], [0.142, 5.61, 7.783], [4.504, 1.344, 8.146], [1.845, 7.382, 14.092], [2.052, 5.636, 15.88], [0.369, 1.413, 8.086], [4.37, 0.25, 5.723], [6.859, 10.527, 17.701], [9.456, 5.36, 5.427], [3.155, 7.514, 11.573], [3.315, 7.041, 8.728], [2.659, 8.071, 10.088], [2.539, 5.911, 14.369], [8.207, 6.273, 7.574], [3.06, 4.377, 6.482], [7.349, 2.369, 7.17], [10.288, 2.874, 20.651], [10.187, 5.551, 25.717], [6.69, 8.358, 25.772], [8.666, 10.614, 21.538], [1.44, 9.509, 25.341], [10.189, 10.8, 25.718], [8.437, 4.258, 25.346], [7.521, 0.917, 13.252], [1.439, 8.039, 23.951], [1.437, 5.514, 23.759], [3.187, 5.551, 25.713], [1.209, 1.981, 19.524], [10.064, 1.553, 22.16], [3.189, 1.675, 24.243], [9.936, 4.199, 22.221], [8.44, 9.508, 25.346], [6.685, 3.108, 25.773], [6.688, 1.672, 24.248], [1.438, 4.259, 25.341], [8.436, 2.787, 23.959], [2.872, 4.789, 18.224], [3.189, 6.925, 24.243], [6.491, 2.709, 19.832], [4.947, 10.764, 23.76], [6.827, 1.409, 21.92], [3.189, 8.361, 25.768], [4.944, 5.515, 23.761], [4.939, 4.258, 25.343], [4.906, 1.305, 20.004], [0.277, 0.993, 17.271], [10.12, 7.367, 19.573], [8.439, 8.038, 23.957], [8.226, 7.068, 20.203], [6.955, 9.492, 21.193], [8.438, 5.511, 23.763], [6.271, 7.878, 20.129], [4.853, 5.213, 18.419], [3.057, 2.265, 20.31], [4.941, 8.039, 23.955], [10.186, 1.672, 24.246], [3.263, 6.251, 22.006], [8.384, 3.604, 20.127], [8.372, 6.959, 17.63], [1.814, 3.732, 21.151], [8.438, 10.762, 23.763], [3.027, 8.384, 19.516], [6.688, 5.549, 25.72], [4.463, 3.846, 20.321], [9.905, 9.276, 20.563], [6.009, 3.628, 18.168], [1.437, 10.764, 23.759], [0.354, 10.62, 19.097], [10.192, 8.36, 25.769], [5.175, 10.696, 21.637], [4.942, 9.509, 25.344], [1.436, 2.788, 23.952], [1.318, 5.608, 21.629], [6.737, 4.134, 21.947], [4.424, 3.907, 15.719], [10.103, 6.762, 22.11], [6.69, 6.922, 24.247], [4.939, 2.789, 23.953], [10.188, 6.923, 24.244], [6.689, 10.799, 25.722], [3.19, 10.801, 25.711], [6.976, 3.181, 14.676], [3.186, 3.111, 25.767], [6.468, 6.792, 22.101], [5.041, 5.271, 21.728], [3.407, 1.407, 22.044], [10.189, 3.11, 25.77], [2.26, 10.181, 19.576], [4.008, 1.546, 15.998], [4.575, 3.258, 9.905], [1.576, 7.286, 20.273], [8.064, 10.165, 16.623], [5.446, 3.927, 12.838], [8.007, 3.334, 11.713], [2.106, 4.71, 13.418], [6.053, 5.757, 19.971], [9.855, 7.382, 15.614], [9.284, 0.259, 14.782], [4.558, 7.263, 18.858], [5.804, 4.964, 14.993], [4.102, 6.336, 14.2], [8.407, 5.307, 21.534], [9.312, 1.158, 19.912], [2.022, 2.026, 15.469], [6.645, 9.007, 18.32], [3.465, 8.63, 13.301], [8.587, 9.159, 14.278], [10.33, 5.326, 20.069], [4.733, 1.52, 14.223], [9.898, 2.137, 15.238], [7.45, 7.794, 16.334], [2.507, 8.41, 17.344], [5.587, 0.455, 16.76], [4.507, 8.917, 20.823], [6.463, 2.369, 12.887], [0.656, 6.289, 17.816], [10.45, 8.804, 18.088], [7.244, 6.045, 14.587], [0.939, 7.992, 16.336], [3.557, 9.509, 14.901]]}, "run_times": ["melt and quench of 2 cells with the learned potential PET-MAD, 64 runs (176 atoms): 2,322 to 5,152 s each on 4 vCPUs (AMD EPYC, Intel Xeon).", "r²SCAN relaxation, 127 runs (176 atoms): 468 to 9,899 s each on 16 vCPUs (AMD EPYC, Intel Xeon).", "HSE06 single point, 4 runs (176 atoms): 691 to 1,403 s each on 16 vCPUs (AMD EPYC, Intel Xeon)."]}